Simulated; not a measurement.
{"formula": "VB2", "space_group": "P6/mmm", "property": "barrier to an atom's migration", "of": {"atom": "B", "mechanism": "vacancy", "path": "the easiest that leads in all three directions"}, "method": {"name": "r²SCAN in a supercell, on paths from nudged elastic bands in the learned potential PET-MAD", "program": "The DFT code, with UPET 0.3.1 and ASE 3.30 for the paths"}, "notes": ["The barrier is the least energy, above the lowest form of one isolated vacancy, at which the hops that were found join into one network in three directions. The energy to make the vacancy, its binding to other defects, and zero-point motion are left out.", "The supercell has 81 atoms and repeats every 9.0 Å, with the crystal's lattice held. The vacancy is neutral, since the crystal is a metal.", "The potential's own values and the size corrections come from structures that the learned potential PET-MAD relaxed and DFT didn't. The potential was trained on r²SCAN.", "Each energy has its own size correction, for the strain between the defect and its periodic copies, which the potential finds in a cell of 243 atoms.", "Fixed settings of the search for hops, unless a run says otherwise: BFGS relaxes the defect's forms to 0.015 eV/Å or for 150 steps, whichever comes first. A band starts with 5 to 9 images between its ends, and has springs of 1 eV/Å² and the improved tangent. FIRE moves it to 0.3 eV/Å or for 25 steps, and then, with its top image climbing and looser limits for the others, to 0.04 eV/Å or for 80 steps. A band that passes a resting place is split there. A top image that hasn't settled is then moved on its own, by BFGS. A hop is given up if its ends relax to other places, if over 0.12 eV/Å is left on its top image, or if an atom jumps over 2.2 Å between images. In a larger cell BFGS relaxes each form and saddle to 0.01 eV/Å or for 110 steps, with a saddle kept from moving along its band. Any band still running 120 minutes into the search is stopped, and so is any relaxation at 180 minutes.", "Fixed settings of DFT's correction of a hop: it takes up to 10 quasi-Newton steps, which start from the potential's force constants and move no atom over 0.2 Å. They end once the next is predicted to change the energy by under 0.02 eV, or 0.06 after the last that is allowed, and that change is added. A saddle whose first forces reach 0.15 eV/Å (rms) is also tested by a step off it, if any step is left."], "caution": "Some of these results are doubtful; see the notes after them.", "structure": {"cell": {"a": 2.986, "c": 3.013}, "sites": [["V", "1a", 0, 0, 0], ["B", "2d", "1/3", "2/3", 0.5]], "relaxed_in": "r²SCAN", "starting_structure": "a measured one from the Crystallography Open Database"}, "values": {"barrier_in_all_three_directions_eV": 3.56, "hops_calculated_in_DFT": [{"between": "two B sites", "length_Å": 3.01, "direction": "along c", "saddle_above_the_lowest_form_eV": 3.56}], "neighbours_of_the_moving_atom": {"at_the_limiting_saddle": "3 V at 1.93 to 1.96 Å and 6 B at 2.16 to 2.23 Å", "nearest_other_atom_there": "B at 3.30 Å", "nearest_V_there_had_they_not_moved": "1.70 to 1.75 Å", "nearest_V_when_it_is_on_its_lattice_site": "6 at 2.29 Å"}, "size_correction_in_the_barrier_eV": -0.06, "by_the_learned_potential_alone": {"barrier_in_all_three_directions_eV": 4.08, "energies_along_the_limiting_hop_without_size_correction_eV": [0.0, 1.09, 3.25, 4.14, 3.23, 1.0, 0.0], "limiting_hop_bows_by_Å": 0.1}}, "ground_state": {"method": "r²SCAN", "program": "dft", "energy_above_hull_meV_per_atom": 0, "magnetic_order": "none"}, "notes_on_the_results": {"notes": ["For the vacancy, DFT's energy is that of a structure which the potential relaxed and DFT didn't, since DFT's forces on it were already small. The path also needs 1 other kind of hop, with a lower saddle, which this calculation left to the potential.", "On the potential's vacancy and saddle, r²SCAN found forces of 0.09 eV/Å (rms). Relaxing the saddle in r²SCAN moved atoms by up to 0.09 Å. That took 4 steps for the saddle.", "The easiest path, which crosses the crystal in the ab plane, takes 1.09 eV, by a calculation that rests partly on structures which only the potential relaxed.", "The potential's own barrier is rough, as any over 3 eV is, since a potential learns few cells that are so squeezed.", "In the supercell the potential has 1.31 eV for the saddle that limits its own easiest path, and on the same structures, with no atom moved, a second potential, PET-OMat, has 1.04 eV.", "The search follows a limited number of forms and hops, and can miss a lower path. Of 5 candidate hops, 3 were followed to a saddle."]}, "run_times": {"this_property": ["The learned potential PET-MAD, relaxations and nudged elastic bands for a vacancy's hops (80 atoms, at least 3 paths, minima and saddles relaxed again with 242 atoms): 3.9 min on 16 vCPUs (AMD EPYC).", "The learned potential PET-MAD, finite-difference Hessian to precondition DFT's steps, 2 runs (80 atoms): 54 to 62 s each on 4 vCPUs (Intel Xeon).", "r²SCAN single point, 6 runs (80 atoms, 5×5×5 k-mesh): 48 to 93 s each on 16 vCPUs (AMD EPYC), summing to 7.5 min.", "Together these used 3.2 vCPU-hours."]}}